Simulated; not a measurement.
{"formula": "Y2Fe5Ni3B2", "space_group": "P6mm", "property": "magnetic moments under pressure", "method": {"name": "r²SCAN, from cells of slightly less and more volume with the shape and atoms relaxed, at 0 K", "program": "dft", "known_error": "In our tests of r²SCAN on three strongly magnetic metals, the net moment's fall with pressure was within 12% of the measured one in two of them, but three times too small in YFe₂, and in 29 crystals whose d ln m/d ln V was 1 or more, another meta-GGA found no magnetic order in half, and typically differed by a factor of two in the rest."}, "notes": ["The remaining notes are on the crystal's structure and ground state.", "r²SCAN puts the magnetic metals Cr, Fe and Co too low in energy beside many of their compounds, so one that has been made can seem unstable, most of all where that element is among its competing phases.", "r²SCAN can give a metal moments that are too large, or that the real one lacks, and can choose the wrong order."], "values": {"log_moment_slope_with_log_volume": 0.78, "hydrostatic_bulk_modulus_GPa": 151}, "structure": {"cell": {"a": 5.084, "c": 6.912}, "sites": [["Y", "1a", 0, 0, 0], ["Y", "1a", 0, 0, 0.4998], ["Fe", "2b", "1/3", "2/3", 0.0183], ["Fe", "3c", 0.5, 0, 0.7275], ["Ni", "3c", 0.5, 0, 0.3056], ["B", "2b", "1/3", "2/3", 0.5125]], "relaxed_in": "r²SCAN", "starting_structure": "a calculated one, made by putting other elements into a structure from the Materials Project or the Crystallography Open Database and relaxing it with the learned potential PET-OMat"}, "ground_state": {"method": "r²SCAN", "program": "dft", "energy_above_hull_meV_per_atom": 21, "magnetic_order": "antiferromagnetic"}, "notes_on_the_results": {"notes": ["With 2% less and more volume (steps of 0.02 in ln V), and the shape and atoms relaxed, in the same magnetic order, the pressure changes by +3.16 and −2.89 GPa, which is a bulk modulus of 151 GPa. Each 1% of volume changes a by 0.37% and c by 0.25%.", "The integral of the spin density's size, which is 1.40 μB per atom, changes by −1.58% when squeezed and by +1.55% when stretched, so d ln m/d ln V is 0.78."]}, "run_times": {"this_property": ["r²SCAN relaxation in a fixed cell, 5 runs (24 atoms, 400 k-points, spin-polarised): from 49 s (4 steps) to 2.2 min (3 steps) on 16 vCPUs, summing to 7.5 min."]}}